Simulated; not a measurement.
{"formula": "BaSeO4", "space_group": "P2_1/c", "property": "refractive index and optical absorption", "method": {"name": "r²SCAN by independent particles, moved to HSE06's gap, without excitons, local fields, phonons or spin–orbit coupling", "program": "dft", "known_error": "In our tests on 54 crystals with direct gaps over 1.2 eV, it missed the refractive index measured below the gap by 3% on average, while Abbe numbers were about a quarter too high, and absorption near the edge was often only half the measured."}, "notes": ["The onsets share the error of HSE06's gap. In our tests on 19 crystals other than halides to which it gave over 6 eV, HSE06 missed the measured gap, mostly an edge of absorption, by 0.65 eV on average, and was usually too narrow.", "The remaining notes are on the crystal's structure and ground state.", "The gap in r²SCAN is typically 20 to 30% too narrow, by our tests."], "structure": {"cell": {"a": 7.165, "b": 7.687, "c": 9.114, "beta": 127.55}, "sites": [["Ba", "4e", 0.1774, 0.1618, 0.2809], ["Se", "4e", 0.3027, 0.6693, 0.1897], ["O", "4e", 0.1149, 0.6672, 0.6192], ["O", "4e", 0.2013, 0.5109, 0.2441], ["O", "4e", 0.3119, 0.6197, 0.018], ["O", "4e", 0.4272, 0.2225, 0.1359]], "relaxed_in": "r²SCAN", "starting_structure": "a calculated one from the Alexandria database"}, "values": {"refractive_index_at_long_wavelengths": 1.71, "electronic_permittivity": 2.91, "refractive_index_at_589_nm": 1.72, "refractive_index_at_589_nm_by_polarisation": {"along b": 1.71, "perpendicular to the ab plane": 1.72, "along a": 1.74}, "birefringence_at_long_wavelengths": 0.033, "birefringence_at_589_nm": 0.034, "abbe_number": 58, "onset_of_direct_absorption_at_1_per_μm_eV": 6.77, "onset_above_band_gap_eV": 0.68, "onset_of_direct_absorption_at_10_per_μm_eV": 7.13, "direct_absorption_at_589_nm_per_μm": 0, "efficiency_of_an_ideal_solar_cell_0.5_μm_thick_by_direct_absorption_percent": 0.0}, "ground_state": {"method": "r²SCAN", "program": "dft", "energy_above_hull_meV_per_atom": 6, "magnetic_order": "none"}, "notes_on_the_results": {"notes": ["Every transition is moved up by 1.29 eV, which makes the least direct gap 6.16 eV, as in HSE06. The band gap in HSE06 is 6.09 eV, and without phonons nothing is absorbed between the two.", "The transition across r²SCAN's least direct gap, at Γ, is forbidden or nearly so: its Kane energy 2|p|²/m is under 0.01 eV. The first transition at that point whose mean Kane energy is 1 eV or more lies 0.74 eV higher.", "Direct absorption that is under 1 per μm, but can still matter in a thick piece, begins at the least direct gap of 6.16 eV.", "Some polarisation reaches 1 per μm at 6.69 eV, and at 6.96 eV all of them do, a spread of 0.28 eV. The first polarisation lies at 19° from c and the last at 10° from a, 82° apart.", "Up to 13 eV, the mean ε₂, smoothed by 0.1 eV, has peaks of 2.9 at 8.5 eV and 5.0 at 12.0 eV.", "The remaining notes are on the crystal's structure and ground state.", "The crystal lies 6 meV per atom above another structure of this formula, a measured one (COD 8102886) in space group Pnma."]}, "run_times": {"this_property": ["HSE06 single point with band energies (24 atoms, 16 k-points, bands at 5 k-points): 29 s on 16 vCPUs (AMD EPYC).", "r²SCAN single point with independent-particle optics (24 atoms, 40 k-points, 201 bands, k·p interpolation between the k-points): 2.0 min on 4 vCPUs (AMD EPYC).", "r²SCAN single point with independent-particle optics (24 atoms, 40 k-points, 1 k-point for the optics, 70 empty bands): 37 s on 4 vCPUs (AMD EPYC).", "Together these used 18 vCPU-minutes."]}}